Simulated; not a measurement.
{"material": "amorphous SiO₂/largely crystalline HfO₂ with an oxide layer of 50% W and 50% Zr", "family": "dipole layers between amorphous silica and largely crystalline hafnia", "design": {"dopant": "W", "codopant": "Zr", "share": 50}, "added_cations_1e14_per_cm2": {"W": 3.63, "Zr": 3.63}, "method": "Learned potentials made this structure. NEP89 quenched the two films, and PET-MAD relaxed them, and then, with every mass set to 25 u, melted the middle of the stack at 5000 K, held it at 3200 K for 4.5 ps, cooled it to 1400 K in 9 ps and then to 100 K, and relaxed it. r²SCAN at 500 eV (PAW, Γ point, dipole correction) then relaxed it for up to 12 steps, towards 0.12 eV/Å. Atoms tagged 0 stayed where the potentials put them, and those tagged 2 moved as one body. The undoped stacks' and crystalline oxides' values were calculated beforehand in the DFT code, with the same PAW files. A threshold shift is the vacuum step of a blank, which is the same stack with a layer of HfO₂, less this stack's.", "check_against_measurements": "This method missed its check: for six elements, differences between mean shifts were 0.32 V off, where 0.25 was allowed and predicting no change gives 0.44. That supports a large change's direction, and not its size. The other quantities are unchecked. No measured shift was compared for W. No measured shift was compared for Zr.", "limits": "There is no silicon channel, gate metal or fixed charge, and the layer was put at the interface by hand. The potentials have no explicit long-range electrostatics. PET-MAD's energies favour large dipoles more than r²SCAN's do, so it probably exaggerates differences between layers. The slab's free faces can set its gap. The melt's height is fixed by an assumed volume for each oxide, which the added thickness mostly repeats.", "note": "This is one small glass. Its step scatters from glass to glass by 0.6 to 1.2 V, depending on the layer, so only the mean of many is a prediction. A state's shares are as the DFT code divides it among the atoms, and another division would give other shares.", "zero_of_the_shifts": "The blank only adds HfO₂ to HfO₂, which should shift nothing, yet its vacuum step lies 0.26 ± 0.05 V from that of the stack with no layer, for an unknown cause. So the zero of these shifts is unsure by about that much, and those from the blank were mostly more negative than the measured ones. This layer's mean shift is negative from the blank and positive from the stack with no layer, so the calculation doesn't show which way it moves a threshold.", "threshold_shift_of_all_cells_V": {"mean": -0.053, "standard_error": 0.065, "cells": 128, "mean_from_the_stack_with_no_layer": 0.211}, "r2SCAN": {"vacuum_step_hafnia_less_silica_eV": -2.093, "slab_gap_eV": 3.172, "highest_filled_state_shares": {"Si": 0.02, "O": 0.95, "Hf": 0.03, "W": 0.0, "Zr": 0.0}, "lowest_empty_state_shares": {"Si": 0.01, "O": 0.38, "Hf": 0.05, "W": 0.49, "Zr": 0.07}, "threshold_shift_V": 0.399, "largest_force_left_eV_per_angstrom": 0.054, "dopants": {"W": {"effective_coordination_number": 4.71, "oxygen_bond_angstrom": 1.838, "share_of_its_oxygens_on_Si": 0.25, "share_of_its_oxygens_on_Hf": 0.45}, "Zr": {"effective_coordination_number": 5.82, "oxygen_bond_angstrom": 2.093, "share_of_its_oxygens_on_Si": 0.2, "share_of_its_oxygens_on_Hf": 0.65}}, "Si_O_Si_bridges": 42, "oxygens_on_one_Si": 12, "O_O_bonds": 0}, "structure_from_the_learned_potentials": {"cell_angstrom": [10.5, 10.5, 30.0], "elements": "Si O O O O O Si O O O O O Si Si O Si O O O Si O O O Si O Si Si Si O O Si Si O Si Si Si O O O Si Si O Si O O Si O O O O O Si O Si O O O O Si O Si O Si O O O O O O O O O O O O O O O Hf Hf O O O O O Hf Hf Hf Hf O O O O O O O Hf O Hf Hf O Hf O Hf Hf O O O O O Hf O O O O O O Hf O O O Hf O O Hf Hf O Hf O O Hf O Hf Hf O Hf O O O O O O Hf Hf O O O O O O O W O O O O W O Zr Zr W O O O W Zr O O Zr O O O", "tags": "1101111100111111100001001000011101100010000010000010101010100010111001111112221212212121112122112122222122211121121221121211111222122122111222111111111111111111111111111111", "positions_angstrom": [[10.329, 1.256, 11.776], [0.593, 7.926, 13.409], [5.498, 1.942, 7.77], [7.204, 8.851, 12.898], [1.251, 0.678, 12.283], [3.577, 8.038, 9.885], [2.575, 6.878, 9.369], [3.149, 9.156, 17.159], [8.62, 5.064, 6.67], [3.021, 6.167, 7.976], [6.787, 0.16, 19.043], [6.994, 4.338, 11.203], [4.979, 8.488, 10.531], [5.814, 3.517, 11.927], [5.44, 7.404, 11.663], [0.111, 4.04, 12.156], [8.022, 6.634, 11.725], [2.45, 4.68, 5.767], [6.457, 4.384, 7.999], [3.416, 8.642, 6.231], [3.221, 0.674, 7.41], [8.186, 5.813, 9.243], [1.993, 8.897, 7.027], [6.089, 3.212, 6.947], [3.218, 5.054, 17.44], [8.752, 9.887, 7.292], [2.376, 6.126, 6.461], [6.188, 8.374, 7.782], [5.011, 3.895, 5.944], [3.767, 1.506, 9.863], [2.862, 4.821, 11.727], [4.532, 1.039, 11.226], [9.232, 0.253, 5.992], [8.216, 5.33, 10.778], [4.102, 3.702, 17.262], [0.744, 7.982, 7.553], [3.233, 3.182, 7.762], [9.786, 8.64, 7.464], [1.116, 7.556, 9.088], [7.53, 5.58, 7.786], [8.826, 3.444, 6.571], [0.48, 1.343, 7.61], [0.002, 1.269, 6.05], [3.533, 9.895, 5.2], [2.591, 5.692, 10.413], [3.462, 3.5, 6.163], [7.404, 2.807, 6.1], [4.726, 8.61, 7.164], [8.807, 0.345, 8.611], [3.287, 2.171, 5.256], [6.649, 6.524, 13.966], [3.953, 1.818, 8.311], [3.7, 1.312, 12.574], [2.821, 0.724, 5.803], [4.352, 4.186, 11.696], [9.991, 2.781, 5.643], [5.836, 2.003, 11.336], [9.069, 2.975, 8.113], [6.826, 7.364, 12.506], [6.768, 6.92, 7.364], [9.789, 1.638, 8.67], [0.836, 6.633, 6.623], [2.388, 0.82, 13.429], [7.237, 9.408, 7.118], [4.882, 9.974, 11.135], [9.228, 0.174, 12.208], [4.71, 3.591, 15.753], [3.229, 7.18, 5.55], [1.272, 0.677, 5.289], [9.667, 4.665, 10.994], [9.979, 2.622, 12.593], [6.123, 8.511, 9.382], [3.015, 3.728, 19.586], [0.602, 2.259, 19.942], [8.89, 1.994, 21.089], [10.039, 5.444, 24.75], [1.982, 5.45, 24.79], [7.55, 3.701, 22.982], [2.968, 0.444, 16.047], [0.834, 0.194, 24.37], [3.873, 7.152, 19.044], [10.076, 3.693, 22.793], [1.983, 8.943, 24.79], [9.114, 8.966, 21.185], [4.784, 5.456, 24.732], [10.178, 0.455, 20.689], [3.414, 8.948, 23.255], [9.853, 3.875, 20.425], [2.179, 5.667, 19.414], [3.781, 8.914, 21.023], [4.785, 1.955, 24.733], [0.866, 5.19, 20.976], [10.076, 7.195, 22.794], [4.825, 7.2, 22.773], [1.455, 7.576, 20.25], [1.722, 7.12, 17.834], [8.667, 5.451, 23.278], [1.505, 10.409, 20.069], [8.667, 1.951, 23.277], [0.834, 7.196, 24.372], [7.552, 7.203, 22.982], [6.075, 0.204, 24.365], [4.784, 8.953, 24.729], [10.237, 6.753, 17.434], [0.836, 3.695, 24.372], [2.296, 0.196, 22.972], [4.824, 3.699, 22.777], [2.661, 6.993, 15.162], [8.153, 3.906, 19.002], [3.651, 5.608, 21.129], [6.077, 3.702, 24.365], [6.051, 2.176, 20.342], [6.318, 8.995, 21.004], [7.224, 5.453, 24.794], [3.649, 1.837, 21.124], [2.299, 3.699, 22.975], [10.039, 8.952, 24.749], [7.783, 8.935, 19.59], [7.11, 1.097, 14.221], [1.986, 1.945, 24.79], [3.906, 0.183, 19.121], [6.077, 7.203, 24.362], [8.798, 5.464, 21.177], [9.12, 7.387, 19.1], [5.119, 7.233, 20.668], [6.859, 5.486, 18.452], [6.96, 2.539, 16.519], [3.416, 1.948, 23.258], [7.227, 1.955, 24.8], [7.548, 0.205, 22.983], [4.749, 3.769, 20.65], [7.224, 8.954, 24.796], [3.415, 5.45, 23.257], [5.209, 0.249, 20.629], [2.296, 7.198, 22.97], [8.666, 8.954, 23.276], [4.87, 0.952, 15.531], [9.433, 10.134, 19.014], [1.242, 0.687, 17.378], [4.823, 0.201, 22.776], [10.044, 1.945, 24.746], [10.075, 0.192, 22.791], [10.167, 6.95, 20.782], [7.203, 2.163, 18.571], [5.456, 3.743, 18.318], [10.332, 1.676, 10.194], [5.347, 8.202, 15.839], [3.323, 2.263, 17.462], [0.136, 5.108, 13.347], [2.738, 9.978, 14.308], [0.169, 6.224, 15.592], [1.213, 6.494, 14.096], [9.64, 0.282, 15.395], [0.162, 5.177, 18.689], [5.646, 6.026, 16.853], [2.627, 5.785, 12.988], [6.8, 7.175, 15.673], [8.088, 6.287, 16.871], [3.683, 7.128, 16.799], [8.347, 10.124, 13.855], [10.036, 0.138, 17.141], [6.528, 7.426, 19.032], [6.075, 3.403, 13.547], [7.933, 8.529, 15.449], [5.956, 2.294, 15.07], [2.629, 8.918, 19.21], [8.961, 1.546, 17.676], [10.19, 8.828, 17.056], [2.487, 1.736, 19.365], [1.653, 3.726, 11.706], [6.04, 5.34, 20.349], [2.154, 1.787, 14.716]]}, "structure_after_r2SCAN": {"cell_angstrom": [10.5, 10.5, 30.0], "elements": "Si O O O O O Si O O O O O Si Si O Si O O O Si O O O Si O Si Si Si O O Si Si O Si Si Si O O O Si Si O Si O O Si O O O O O Si O Si O O O O Si O Si O Si O O O O O O O O O O O O O O O Hf Hf O O O O O Hf Hf Hf Hf O O O O O O O Hf O Hf Hf O Hf O Hf Hf O O O O O Hf O O O O O O Hf O O O Hf O O Hf Hf O Hf O O Hf O Hf Hf O Hf O O O O O O Hf Hf O O O O O O O W O O O O W O Zr Zr W O O O W Zr O O Zr O O O", "tags": "1101111100111111100001001000011101100010000010000010101010100010111001111112221212212121112122112122222122211121121221121211111222122122111222111111111111111111111111111111", "positions_angstrom": [[10.324, 1.351, 11.77], [0.884, 7.863, 12.925], [5.498, 1.942, 7.77], [7.248, 9.013, 12.845], [1.257, 0.793, 12.256], [3.606, 8.064, 9.855], [2.577, 6.912, 9.364], [3.12, 9.612, 17.094], [8.62, 5.064, 6.67], [3.021, 6.167, 7.976], [6.711, 0.68, 18.932], [7.02, 4.403, 11.11], [4.989, 8.537, 10.516], [5.816, 3.608, 11.81], [5.459, 7.494, 11.683], [0.133, 4.118, 12.199], [8.022, 6.721, 11.705], [2.45, 4.68, 5.767], [6.457, 4.384, 7.999], [3.416, 8.642, 6.231], [3.221, 0.674, 7.41], [8.227, 5.849, 9.219], [1.993, 8.897, 7.027], [6.089, 3.212, 6.947], [3.208, 5.547, 17.368], [8.752, 9.887, 7.292], [2.376, 6.126, 6.461], [6.188, 8.374, 7.782], [5.011, 3.895, 5.944], [3.778, 1.528, 9.864], [2.875, 4.841, 11.713], [4.571, 1.092, 11.212], [9.232, 0.253, 5.992], [8.246, 5.415, 10.764], [4.069, 4.19, 17.15], [0.744, 7.982, 7.553], [3.233, 3.182, 7.762], [9.786, 8.64, 7.464], [1.12, 7.582, 9.087], [7.53, 5.58, 7.786], [8.826, 3.444, 6.571], [0.48, 1.343, 7.61], [0.002, 1.269, 6.05], [3.533, 9.895, 5.2], [2.528, 5.805, 10.488], [3.462, 3.5, 6.163], [7.404, 2.807, 6.1], [4.726, 8.61, 7.164], [8.807, 0.345, 8.611], [3.287, 2.171, 5.256], [6.712, 6.76, 13.985], [3.953, 1.818, 8.311], [3.74, 1.396, 12.549], [2.821, 0.724, 5.803], [4.348, 4.209, 11.488], [9.991, 2.781, 5.643], [5.877, 2.059, 11.316], [9.069, 2.975, 8.113], [6.869, 7.516, 12.48], [6.768, 6.92, 7.364], [9.789, 1.638, 8.67], [0.836, 6.633, 6.623], [2.386, 1.018, 13.385], [7.237, 9.408, 7.118], [4.903, 10.024, 11.124], [9.217, 0.283, 12.215], [4.673, 4.027, 15.645], [3.229, 7.18, 5.55], [1.272, 0.677, 5.289], [9.695, 4.788, 11.06], [9.965, 2.707, 12.598], [6.142, 8.536, 9.381], [2.938, 4.247, 19.524], [0.531, 2.785, 19.853], [8.824, 2.528, 20.985], [9.977, 5.999, 24.643], [1.92, 6.005, 24.682], [7.488, 4.257, 22.874], [2.903, 0.897, 16.021], [0.772, 0.75, 24.263], [3.822, 7.69, 18.947], [10.014, 4.249, 22.686], [1.921, 9.498, 24.682], [9.045, 9.508, 21.073], [4.721, 6.011, 24.624], [10.11, 0.986, 20.581], [3.352, 9.504, 23.148], [9.794, 4.405, 20.312], [2.117, 6.178, 19.302], [3.722, 9.463, 20.919], [4.723, 2.51, 24.626], [0.793, 5.733, 20.865], [10.014, 7.751, 22.686], [4.763, 7.756, 22.666], [1.396, 8.091, 20.127], [1.679, 7.59, 17.705], [8.605, 6.007, 23.17], [1.435, 10.937, 19.98], [8.604, 2.507, 23.17], [0.772, 7.752, 24.265], [7.49, 7.759, 22.875], [6.013, 0.759, 24.258], [4.722, 9.508, 24.622], [10.204, 7.252, 17.282], [0.773, 4.25, 24.265], [2.234, 0.751, 22.864], [4.762, 4.254, 22.669], [2.708, 7.26, 15.04], [8.103, 4.397, 18.924], [3.59, 6.151, 21.027], [6.014, 4.258, 24.257], [5.993, 2.696, 20.267], [6.259, 9.528, 20.895], [7.162, 6.009, 24.687], [3.587, 2.363, 21.02], [2.236, 4.254, 22.867], [9.977, 9.507, 24.642], [7.716, 9.454, 19.474], [6.944, 1.383, 14.152], [1.924, 2.5, 24.682], [3.834, 0.726, 19.002], [6.014, 7.758, 24.254], [8.735, 6.01, 21.062], [9.077, 7.908, 18.978], [5.058, 7.764, 20.56], [6.839, 5.984, 18.405], [6.953, 3.0, 16.399], [3.353, 2.503, 23.15], [7.164, 2.51, 24.692], [7.486, 0.76, 22.876], [4.679, 4.287, 20.551], [7.162, 9.51, 24.688], [3.352, 6.006, 23.15], [5.138, 0.778, 20.514], [2.233, 7.754, 22.863], [8.604, 9.509, 23.168], [4.826, 1.371, 15.621], [9.366, 10.645, 18.906], [1.179, 1.215, 17.292], [4.761, 0.757, 22.669], [9.982, 2.501, 24.638], [10.012, 0.747, 22.683], [10.105, 7.492, 20.671], [7.146, 2.668, 18.479], [5.412, 4.208, 18.22], [10.319, 1.733, 10.188], [5.298, 8.594, 15.658], [3.218, 2.802, 17.372], [0.216, 5.13, 13.444], [2.677, 10.262, 14.39], [0.132, 6.771, 15.414], [1.31, 6.608, 13.978], [9.527, 0.728, 15.315], [0.116, 5.679, 18.566], [5.619, 6.502, 16.826], [2.753, 5.67, 13.087], [6.765, 7.576, 15.621], [8.064, 6.703, 16.811], [3.637, 7.606, 16.689], [8.208, 10.426, 13.834], [9.972, 0.648, 17.052], [6.483, 7.933, 18.944], [6.009, 3.682, 13.437], [7.896, 8.956, 15.471], [5.891, 2.672, 15.016], [2.571, 9.432, 19.116], [8.923, 2.064, 17.604], [10.205, 9.342, 16.987], [2.407, 2.268, 19.262], [1.648, 3.768, 11.693], [5.966, 5.855, 20.262], [2.161, 2.122, 14.561]]}, "run_times": ["melt and quench of 2 cells with the learned potential PET-MAD, 64 runs (172 atoms): 2,809 to 6,011 s each on 4 vCPUs (AMD EPYC, Intel Xeon).", "r²SCAN relaxation, 128 runs (172 atoms): 131 to 934 s each on 16 vCPUs (AMD EPYC, Intel Xeon).", "HSE06 single point, 4 runs (172 atoms): 763 to 1,164 s each on 16 vCPUs (Intel Xeon)."]}